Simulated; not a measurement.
{"formula": "CaAg2TiF8", "space_group": "P2/m", "property": "refractive index and optical absorption", "method": {"name": "r²SCAN by independent particles, moved to HSE06's gap, without excitons, local fields, phonons or spin–orbit coupling", "program": "dft", "known_error": "In our tests on 54 crystals with direct gaps over 1.2 eV, it missed the refractive index measured below the gap by 3% on average, while Abbe numbers were about a quarter too high, and absorption near the edge was often only half the measured."}, "notes": ["The onsets share the error of HSE06's gap. In our tests on nine compounds of Cu with an early transition metal, HSE06 was usually too wide, by 0.3 eV on average, and in two such oxides of Ag it was within 0.25.", "Coordinates of k are in the reciprocal axes of the conventional cell.", "The remaining notes are on the crystal's structure and ground state.", "r²SCAN puts Cu's and Ag's filled d levels too high, so such a compound's gap is typically 1 to 2 eV too narrow, and can close."], "structure": {"cell": {"a": 4.711, "b": 6.807, "c": 5.661, "beta": 92.89}, "sites": [["Ag", "2i", 0, 0.259, 0], ["Ca", "1g", 0.5, 0, 0.5], ["Ti", "1h", 0.5, 0.5, 0.5], ["F", "2m", 0.1314, 0, 0.2539], ["F", "2n", 0.1768, 0.5, 0.2986], ["F", "4o", 0.3574, 0.2944, 0.6848]], "relaxed_in": "r²SCAN", "starting_structure": "a calculated one from the Alexandria database"}, "values": {"refractive_index_at_long_wavelengths": 1.62, "electronic_permittivity": 2.64, "refractive_index_at_589_nm": 1.66, "refractive_index_at_589_nm_by_polarisation": {"at 34° from a": 1.62, "along b": 1.64, "at 37° from c": 1.72}, "birefringence_at_long_wavelengths": 0.076, "birefringence_at_589_nm": 0.095, "abbe_number": 20, "onset_of_direct_absorption_at_1_per_μm_eV": 3.52, "onset_above_band_gap_eV": 0.1, "onset_of_direct_absorption_at_10_per_μm_eV": 3.69, "direct_absorption_at_589_nm_per_μm": 0, "efficiency_of_an_ideal_solar_cell_0.5_μm_thick_by_direct_absorption_percent": 1.1}, "ground_state": {"method": "r²SCAN", "program": "dft", "energy_above_hull_meV_per_atom": 81, "magnetic_order": "none"}, "notes_on_the_results": {"notes": ["Every transition is moved up by 1.53 eV, which makes the least direct gap 3.48 eV, as in HSE06. The band gap in HSE06 is 3.42 eV, and without phonons nothing is absorbed between the two.", "The transition across r²SCAN's least direct gap, at the zone-boundary point k = (0.5, 0, 0), is forbidden or nearly so: its Kane energy 2|p|²/m is under 0.01 eV. No transition at that point up to 3.0 eV higher has a mean Kane energy of 1 eV.", "Some polarisation reaches 1 per μm at 3.51 eV, and at 3.99 eV all of them do, a spread of 0.47 eV. The first polarisation lies at 19° from c and the last at 41° from a, 65° apart. In between, the strongest absorption falls back to 1.9 per μm, at 3.63 eV.", "Up to 10 eV, the mean ε₂, smoothed by 0.1 eV, has 5 peaks, of which the lowest in energy and the most prominent are 1.3 at 3.8 eV, 1.1 at 6.6 eV, 2.8 at 8.1 eV and 1.8 at 9.0 eV."]}, "run_times": {"this_property": ["HSE06 single point with band energies (12 atoms, 48 k-points, bands at 6 k-points): 22 s on 16 vCPUs (AMD EPYC).", "r²SCAN single point with independent-particle optics, 2 runs (12 atoms, 90 k-points): 23 s (1 k-point for the optics, 28 empty bands) and 5.0 min (49 empty bands, k·p interpolation between the k-points) on 4 vCPUs (AMD EPYC).", "Together these used 27 vCPU-minutes."]}}